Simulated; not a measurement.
{"material": "amorphous SiO₂/largely crystalline HfO₂ with an oxide layer of 50% Eu and 50% Rb", "family": "dipole layers between amorphous silica and largely crystalline hafnia", "design": {"dopant": "Eu", "codopant": "Rb", "share": 50}, "added_cations_1e14_per_cm2": {"Eu": 3.63, "Rb": 3.63}, "method": "Learned potentials made this structure. NEP89 quenched the two films, and PET-MAD relaxed them, and then, with every mass set to 25 u, melted the middle of the stack at 5000 K, held it at 3200 K for 4.5 ps, cooled it to 1400 K in 9 ps and then to 100 K, and relaxed it. r²SCAN in VASP at 420 eV (PAW, Γ point, dipole correction) then relaxed it for up to 12 steps, towards 0.12 eV/Å. Atoms tagged 0 stayed where the potentials put them, and those tagged 2 moved as one body. A threshold shift is the vacuum step of a blank, which is the same stack with a layer of HfO₂, less this stack's. The learned potential is poor for open 4f shells, so it melted Y in place of Eu, and only the DFT relaxation tells the two apart. There Eu is trivalent, with its 4f electrons held in the core, so their levels are left out of the gap. Our DFT code has no PAW file of Eu, Gd or Yb with 4f in the core, so VASP calculated these cells. The undoped ones are our DFT code's.", "check_against_measurements": "This method missed its check: for six elements, differences between mean shifts were 0.32 V off, where 0.25 was allowed and predicting no change gives 0.44. That supports a large change's direction, and not its size. The other quantities are unchecked. No measured shift was compared for Eu. No measured shift was compared for Rb.", "limits": "There is no silicon channel, gate metal or fixed charge, and the layer was put at the interface by hand. The potentials have no explicit long-range electrostatics. PET-MAD's energies favour large dipoles more than r²SCAN's do, so it probably exaggerates differences between layers. The slab's free faces can set its gap. The melt's height is fixed by an assumed volume for each oxide, which the added thickness mostly repeats.", "note": "This is one small glass. Its step scatters from glass to glass by 0.6 to 1.2 V, depending on the layer, so only the mean of many is a prediction. A state's shares are of its weight inside VASP's PAW spheres, and another division would give other shares.", "zero_of_the_shifts": "The blank only adds HfO₂ to HfO₂, which should shift nothing, yet its vacuum step lies 0.26 ± 0.05 V from that of the stack with no layer, for an unknown cause. So the zero of these shifts is unsure by about that much, and those from the blank were mostly more negative than the measured ones.", "threshold_shift_of_all_cells_V": {"mean": -1.35, "standard_error": 0.097, "cells": 124, "mean_from_the_stack_with_no_layer": -1.085}, "r2SCAN": {"vacuum_step_hafnia_less_silica_eV": -0.809, "slab_gap_eV": 4.002, "highest_filled_state_shares": {"O": 0.92, "Si": 0.0, "Hf": 0.06, "Eu": 0.02, "Rb": 0.0}, "lowest_empty_state_shares": {"O": 0.24, "Si": 0.01, "Hf": 0.58, "Eu": 0.14, "Rb": 0.03}, "threshold_shift_V": -0.74, "largest_force_left_eV_per_angstrom": 0.085, "dopants": {"Eu": {"effective_coordination_number": 5.69, "oxygen_bond_angstrom": 2.299, "share_of_its_oxygens_on_Si": 0.29, "share_of_its_oxygens_on_Hf": 0.71}, "Rb": {"effective_coordination_number": 6.14, "oxygen_bond_angstrom": 2.951, "share_of_its_oxygens_on_Si": 0.88, "share_of_its_oxygens_on_Hf": 0.21}}, "Si_O_Si_bridges": 43, "oxygens_on_one_Si": 10, "O_O_bonds": 0}, "structure_from_the_learned_potentials": {"cell_angstrom": [10.5, 10.5, 30.0], "elements": "O O Si O O O O O O O Si O O O Si Si O O Si Si O O Si Si O O Si O Si Si O Si Si Si Si Si O Si Si O Si O Si O O O O O Si O O O O O O Si O O O O O O O Si O O Si O O O O O Hf O O Hf O O O O O Hf Hf Hf O Hf O O O O Hf O O O Hf O O Hf Hf O O O O O O O Hf O O O Hf Hf Hf O O O O O O O O Hf O O O Hf Hf Hf O Hf O Hf O O Hf O O O O Hf Hf Hf O O Eu Rb Eu Rb Rb Eu O O O O O O O Eu O Rb", "tags": "0101110100101101000010010111110001110000000001010000111101111101111110002112122122111122222122111122112112122111211221212211211212222112112212211111111111111111", "positions_angstrom": [[8.918, 8.432, 8.675], [1.492, 8.816, 12.177], [9.775, 1.052, 7.441], [7.468, 9.95, 10.402], [2.498, 6.978, 10.594], [5.647, 0.948, 11.637], [4.837, 8.443, 8.273], [6.764, 7.743, 15.194], [6.283, 1.078, 8.889], [0.777, 1.049, 6.854], [6.235, 6.319, 14.536], [5.702, 6.305, 5.845], [1.965, 1.772, 9.606], [5.162, 6.72, 10.332], [7.134, 6.383, 6.717], [0.57, 3.649, 14.874], [3.78, 4.45, 5.59], [2.109, 9.531, 5.729], [1.842, 8.138, 6.571], [5.511, 2.351, 8.243], [10.196, 10.013, 13.727], [2.535, 3.349, 7.544], [4.111, 5.93, 6.24], [7.958, 3.778, 10.677], [6.579, 3.515, 8.02], [9.594, 8.882, 11.288], [0.462, 1.534, 10.182], [2.992, 5.132, 12.503], [0.142, 9.686, 12.225], [8.416, 8.644, 10.215], [4.159, 5.885, 7.864], [8.142, 3.76, 7.743], [2.794, 3.078, 9.113], [10.443, 4.048, 11.917], [2.223, 5.49, 11.152], [8.28, 4.534, 15.991], [8.94, 2.442, 7.142], [2.239, 0.499, 6.427], [9.228, 8.556, 7.084], [8.087, 7.658, 6.315], [5.133, 6.892, 8.708], [8.111, 5.044, 6.718], [3.501, 2.99, 6.279], [4.367, 2.756, 9.312], [4.866, 2.257, 6.769], [0.535, 0.577, 11.455], [2.849, 6.98, 5.922], [6.66, 4.725, 10.873], [3.508, 9.333, 8.602], [3.264, 0.193, 7.708], [6.653, 6.576, 8.259], [2.259, 8.384, 8.14], [7.634, 7.326, 10.783], [3.751, 8.044, 12.74], [0.607, 5.444, 11.486], [2.866, 8.334, 11.434], [0.204, 7.961, 6.627], [2.474, 4.364, 10.004], [7.718, 2.181, 10.781], [6.332, 6.442, 12.867], [4.713, 6.025, 14.95], [0.798, 2.175, 15.484], [8.663, 4.085, 9.254], [6.695, 0.9, 10.472], [3.365, 9.419, 10.25], [8.831, 4.203, 12.001], [6.462, 6.295, 11.253], [0.086, 2.986, 10.714], [0.646, 3.433, 13.224], [9.102, 10.183, 6.832], [2.8, 1.732, 5.496], [9.939, 0.973, 9.061], [10.34, 8.006, 24.077], [2.929, 7.608, 18.797], [8.463, 2.865, 19.589], [6.84, 2.758, 24.079], [1.571, 7.806, 21.036], [1.593, 4.052, 24.451], [3.34, 1.283, 22.69], [7.433, 8.323, 18.449], [10.339, 9.258, 22.493], [3.34, 2.757, 24.077], [8.337, 1.601, 18.018], [1.621, 0.901, 18.805], [0.107, 5.039, 18.623], [10.423, 8.741, 20.498], [8.59, 1.613, 24.504], [3.34, 6.534, 22.692], [6.841, 6.533, 22.691], [8.589, 9.302, 24.451], [8.591, 5.421, 22.978], [6.916, 0.36, 18.786], [10.341, 6.536, 22.688], [1.589, 1.611, 24.502], [4.959, 0.87, 19.022], [1.831, 10.244, 16.944], [5.024, 10.252, 16.963], [10.397, 3.992, 20.33], [3.34, 8.007, 24.078], [5.09, 1.611, 24.503], [1.41, 10.328, 20.549], [1.54, 5.016, 20.893], [10.34, 1.284, 22.691], [3.353, 10.03, 18.974], [5.479, 2.656, 19.797], [5.091, 6.861, 24.503], [3.369, 8.893, 17.215], [6.839, 9.257, 22.495], [10.339, 4.008, 22.497], [5.122, 7.887, 20.304], [7.144, 9.222, 20.342], [6.711, 9.056, 16.782], [6.842, 8.006, 24.078], [8.706, 10.355, 20.825], [8.674, 5.83, 16.793], [5.086, 4.052, 24.452], [8.587, 4.053, 24.453], [5.08, 7.683, 17.352], [6.84, 1.284, 22.691], [5.142, 10.447, 20.804], [8.593, 6.861, 24.504], [5.09, 0.171, 22.978], [6.648, 5.38, 18.818], [3.298, 2.025, 18.552], [3.34, 4.007, 22.493], [4.912, 6.416, 18.952], [6.834, 4.046, 20.335], [1.589, 0.172, 22.976], [3.289, 5.176, 18.468], [5.09, 5.422, 22.979], [5.09, 9.301, 24.452], [8.589, 0.172, 22.978], [6.84, 4.006, 22.495], [5.034, 5.143, 20.797], [3.237, 8.732, 20.544], [1.588, 9.302, 24.449], [0.168, 7.737, 18.671], [8.624, 5.113, 20.815], [3.34, 9.256, 22.494], [10.34, 2.757, 24.079], [1.538, 6.35, 17.958], [1.589, 5.422, 22.979], [1.589, 6.861, 24.503], [8.18, 0.017, 16.378], [3.234, 3.726, 20.201], [4.059, 3.517, 16.253], [8.701, 6.451, 18.819], [6.193, 9.232, 12.924], [3.29, 2.079, 12.276], [0.006, 0.212, 15.8], [1.601, 4.807, 15.351], [1.181, 2.523, 19.95], [10.218, 1.01, 18.003], [9.497, 4.052, 15.026], [2.209, 7.424, 16.308], [8.61, 7.826, 20.638], [7.052, 4.949, 14.961], [2.833, 6.479, 14.2], [7.849, 3.11, 16.757], [7.709, 2.114, 13.75]]}, "structure_after_r2SCAN": {"cell_angstrom": [10.5, 10.5, 30.0], "elements": "O O Si O O O O O O O Si O O O Si Si O O Si Si O O Si Si O O Si O Si Si O Si Si Si Si Si O Si Si O Si O Si O O O O O Si O O O O O O Si O O O O O O O Si O O Si O O O O O Hf O O Hf O O O O O Hf Hf Hf O Hf O O O O Hf O O O Hf O O Hf Hf O O O O O O O Hf O O O Hf Hf Hf O O O O O O O O Hf O O O Hf Hf Hf O Hf O Hf O O Hf O O O O Hf Hf Hf O O Eu Rb Eu Rb Rb Eu O O O O O O O Eu O Rb", "tags": "0101110100101101000010010111110001110000000001010000111101111101111110002112122122111122222122111122112112122111211221212211211212222112112212211111111111111111", "positions_angstrom": [[8.918, 8.432, 8.675], [1.582, 8.944, 12.205], [9.775, 1.052, 7.441], [7.568, 9.979, 10.424], [2.48, 7.012, 10.62], [5.676, 0.904, 11.622], [4.837, 8.443, 8.273], [6.915, 7.661, 15.124], [6.283, 1.078, 8.889], [0.777, 1.049, 6.854], [6.356, 6.248, 14.48], [5.702, 6.305, 5.845], [1.985, 1.762, 9.619], [5.158, 6.711, 10.325], [7.134, 6.383, 6.717], [0.687, 3.489, 14.755], [3.78, 4.45, 5.59], [2.109, 9.531, 5.729], [1.842, 8.138, 6.571], [5.511, 2.351, 8.243], [10.057, 9.934, 13.609], [2.535, 3.349, 7.544], [4.111, 5.93, 6.24], [7.983, 3.777, 10.687], [6.579, 3.515, 8.02], [9.722, 8.783, 11.175], [0.464, 1.552, 10.164], [3.161, 5.058, 12.372], [0.148, 9.67, 12.154], [8.451, 8.632, 10.208], [4.159, 5.885, 7.864], [8.142, 3.76, 7.743], [2.794, 3.078, 9.113], [10.5, 4.021, 11.886], [2.282, 5.485, 11.116], [8.427, 4.454, 15.827], [8.94, 2.442, 7.142], [2.239, 0.499, 6.427], [9.228, 8.556, 7.084], [8.087, 7.658, 6.315], [5.133, 6.892, 8.708], [8.111, 5.044, 6.718], [3.501, 2.99, 6.279], [4.367, 2.756, 9.312], [4.866, 2.257, 6.769], [0.452, 0.613, 11.448], [2.849, 6.98, 5.922], [6.687, 4.726, 10.856], [3.508, 9.333, 8.602], [3.264, 0.193, 7.708], [6.653, 6.576, 8.259], [2.259, 8.384, 8.14], [7.632, 7.344, 10.77], [3.824, 8.041, 12.706], [0.692, 5.437, 11.575], [2.903, 8.366, 11.437], [0.204, 7.961, 6.627], [2.439, 4.407, 9.917], [7.736, 2.183, 10.781], [6.376, 6.435, 12.831], [4.842, 5.948, 14.925], [0.796, 2.002, 15.363], [8.663, 4.085, 9.254], [6.733, 0.894, 10.464], [3.384, 9.434, 10.24], [8.89, 4.198, 11.988], [6.472, 6.292, 11.226], [0.1, 3.036, 10.614], [0.744, 3.272, 13.102], [9.102, 10.183, 6.832], [2.8, 1.732, 5.496], [9.939, 0.973, 9.061], [10.488, 7.928, 23.89], [3.098, 7.516, 18.686], [8.616, 2.803, 19.406], [6.988, 2.68, 23.893], [1.692, 7.737, 20.865], [1.741, 3.973, 24.264], [3.488, 1.204, 22.503], [7.553, 8.256, 18.311], [10.486, 9.179, 22.307], [3.488, 2.678, 23.89], [8.477, 1.51, 17.883], [1.764, 0.808, 18.645], [0.268, 4.942, 18.457], [10.56, 8.687, 20.33], [8.738, 1.534, 24.317], [3.488, 6.455, 22.505], [6.989, 6.454, 22.504], [8.736, 9.223, 24.265], [8.738, 5.342, 22.792], [7.044, 0.264, 18.603], [10.489, 6.457, 22.501], [1.737, 1.532, 24.315], [5.107, 0.787, 18.856], [1.988, 10.151, 16.833], [5.132, 10.185, 16.792], [10.531, 3.899, 20.159], [3.488, 7.929, 23.892], [5.238, 1.532, 24.316], [1.585, 10.247, 20.394], [1.663, 4.951, 20.703], [10.487, 1.206, 22.504], [3.517, 9.944, 18.83], [5.663, 2.58, 19.567], [5.238, 6.782, 24.317], [3.508, 8.816, 17.105], [6.987, 9.178, 22.308], [10.487, 3.93, 22.31], [5.275, 7.84, 20.148], [7.284, 9.156, 20.187], [6.82, 8.997, 16.67], [6.989, 7.927, 23.892], [8.833, 10.309, 20.648], [8.836, 5.776, 16.58], [5.234, 3.973, 24.265], [8.734, 3.974, 24.267], [5.214, 7.644, 17.234], [6.988, 1.205, 22.505], [5.302, 10.407, 20.64], [8.74, 6.782, 24.317], [5.238, 0.092, 22.792], [6.766, 5.27, 18.62], [3.44, 1.912, 18.371], [3.488, 3.929, 22.307], [5.073, 6.356, 18.818], [6.982, 3.967, 20.152], [1.737, 0.093, 22.789], [3.48, 5.118, 18.284], [5.238, 5.343, 22.792], [5.237, 9.223, 24.265], [8.736, 0.094, 22.792], [6.988, 3.928, 22.309], [5.21, 5.084, 20.628], [3.363, 8.651, 20.387], [1.736, 9.223, 24.263], [0.338, 7.683, 18.509], [8.76, 5.029, 20.638], [3.488, 9.177, 22.307], [10.488, 2.678, 23.893], [1.706, 6.264, 17.881], [1.737, 5.343, 22.792], [1.737, 6.782, 24.317], [8.27, -0.063, 16.245], [3.381, 3.626, 20.008], [4.388, 3.448, 16.14], [8.85, 6.366, 18.648], [6.253, 9.234, 12.952], [3.369, 2.033, 12.285], [0.079, -0.024, 15.711], [1.785, 4.582, 15.212], [1.289, 2.433, 19.744], [10.322, 0.841, 17.925], [9.645, 4.006, 14.853], [2.32, 7.33, 16.239], [8.764, 7.788, 20.491], [7.163, 4.856, 14.836], [2.926, 6.368, 14.148], [8.032, 3.026, 16.601], [8.102, 1.831, 13.675]]}, "run_times": ["melt and quench of 2 cells with the learned potential PET-MAD, 64 runs (160 atoms): 1,997 to 6,272 s each on 4 vCPUs (AMD EPYC, Intel Xeon).", "r²SCAN relaxation in VASP, 124 runs (160 atoms): 859 to 5,820 s each on 16 vCPUs (AMD EPYC, Intel Xeon).", "HSE06 single point in VASP, 4 runs (160 atoms): 1,174 to 1,704 s each on 16 vCPUs (AMD EPYC).", "r²SCAN relaxation in VASP, with no result as it passed its time limit: 24,004 s on 16 vCPUs (AMD EPYC)."]}